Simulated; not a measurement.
{"formula": "YPtZn11", "space_group": "C2/m", "property": "orbital make-up of the electronic states", "method": {"name": "r²SCAN, with Löwdin's projections of the states", "program": "our DFT code", "known_error": "In our tests on 61 crystals, our DFT code and VASP agreed within 0.05 eV on a centre and 1 point on a share nine times in ten, but another choice of orbitals often changes a share by 10 to 60% of itself, and typically moves a centre by 0.1 eV, or by 0.3 for an early metal's d and 0.7 for a metal's p."}, "notes": ["Our DFT code projects the states on free atoms' orbitals, made orthogonal by Löwdin's method, and our own script averages over energy, so counts and shares are approximate.", "A shell's centre is the mean energy of the middle 80% of its filled states, over all its element's atoms, and its marks are the means around their 10% and 90% points. Its count includes its share of the bonds, so a formally empty shell has one too.", "In our tests against measurement (in arXiv:1505.05245 and arXiv:2007.11150), r²SCAN put the d states of Zn and Cd 1.6 to 3.2 eV too high.", "Energies are from the Fermi level, and states are counted down to −12 eV, or −17 for Y 4d and Zn 3d. A shell may have gaps between its marks, so its centre is a mean and needn't be a level. Weight in a distant band can pull a mark far out, and the centre too.", "Densities of states are of both spins, and are converged to about 5%, except beside narrow peaks and in dips. Those at the Fermi level are averaged over about 0.1 eV, so beside a steep edge they take in its tail.", "The d shell of Y is wide enough to take in part of the neighbours' states, so its weight in the filled states and at the Fermi level can be too high.", "These states are calculated without spin–orbit coupling, which would split Pt 5d."], "caution": "Some of these results are doubtful; see the notes after them.", "values": {"filled_shells": {"Y 4d": {"electrons_per_atom": 2.9, "centre_eV": -2.19, "lower_mark_eV": -6.9, "upper_mark_eV": -0.3}, "Pt 5d": {"electrons_per_atom": 9.3, "centre_eV": -3.81, "lower_mark_eV": -6.2, "upper_mark_eV": -2.0}, "Zn 3d": {"electrons_per_atom": 10.0, "centre_eV": -7.69, "lower_mark_eV": -8.4, "upper_mark_eV": -7.1}}, "states_at_the_fermi_level_per_eV_per_atom": 0.32, "mean_states_per_eV_per_atom_in_ranges_from_the_fermi_level": {"−1.5 to 0 eV": 0.35, "−0.3 to 0 eV": 0.32, "0 to 0.3 eV": 0.3, "0 to 1.5 eV": 0.24}, "shares_at_the_fermi_level_percent": {"Y 4d": 25, "Pt 5d": 7, "Zn 3d": 2, "the rest": 65}, "states_at_the_fermi_level_per_eV_per_atom_of_its_element": {"Y 4d": 1.06, "Pt 5d": 0.3, "Zn 3d": 0.009}}, "structure": {"cell": {"a": 5.111, "b": 12.517, "c": 6.686, "beta": 111.79}, "sites": [["Y", "2a", 0, 0, 0], ["Pt", "2c", 0, 0, 0.5], ["Zn", "2d", 0, 0.5, 0.5], ["Zn", "4e", 0.25, 0.25, 0], ["Zn", "8j", 0.1044, 0.3903, 0.2153], ["Zn", "8j", 0.1664, 0.1766, 0.3545]], "relaxed_in": "r²SCAN", "starting_structure": "a calculated one from the Alexandria database"}, "ground_state": {"method": "r²SCAN", "program": "our DFT code", "energy_above_hull_meV_per_atom": 25, "magnetic_order": "none"}, "notes_on_the_results": {"notes": ["Within 1.5 eV of the Fermi level the density of states, per eV and atom and averaged over about 0.1 eV, is highest (0.40) at −0.55 eV. Within 1.5 eV of the Fermi level it is lowest (0.19) at +1.40 eV.", "The rest of the states lies in shells that aren't named, such as most elements' outer s, or in no orbital, as between the atoms. At the Fermi level it is so large that the named shells are a poor description. Most metals' empty p shells aren't projected on, so their neighbours' counts and shares take in part of that weight."]}, "run_times": {"this_property": ["Our DFT code, r²SCAN single point with density of states (13 atoms, 384 k-points, 2,475-point k-mesh for the density of states): 67 s on 16 vCPUs (AMD EPYC)."]}}